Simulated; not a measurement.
{"material": "ZrCr₂ on InAlP₂(110)", "family": "metallic compounds on III–V and II–VI semiconductors", "design": {"semiconductor": "InAlP2", "face": "(110)", "contact": "ZrCr2"}, "name": "ZrCr₂ on InAlP₂(110)", "semiconductor": "InAlP2", "semiconductor_face": "(110)", "contact": "ZrCr2", "contact_structure": "relaxed from COD 1524738", "contact_space_group": "Fd-3m", "spin": "none, so any magnetic order is left out", "terminating_element": null, "segregated_element": null, "method": "Periodic cells of alternating semiconductor and contact, each with two interfaces and its own orientation of the contact, which takes the strain. The learned potential PET-MAD chose each cell's endings and arrangement. Our DFT code then relaxed all but the semiconductor's middle in r²SCAN (PAW, 480 eV). A barrier joins r²SCAN's Fermi level to the bulk's HSE06 band edges through the electrostatic potential in that middle, with spin–orbit coupling in the valence edge. It and the interface energy are means of the cell's two interfaces. The interface energy is against the bulk semiconductor and the strained contact, whose strain energy is the learned potential's, at the chemical potentials given, which are in the middle of any range that is left free, and against the pure element for any added atoms. That with no reservoir has each cell at the potentials that favour it least, of those that the two crystals allow with the difference between the two mixed elements held as given. A relaxation has settled once its forces are under 0.12 eV/Å and the next step promises under 0.03 eV, or once they are under 0.35 eV/Å and two steps have gained under 0.03 eV.", "check_against_measurements": {"summary": "This method failed its comparison with measurements on such contacts. Against 47 published barriers of cleanly laid contacts on III–V crystals, nearly all pure metals and two on an antimony-covered face, it was 0.30 eV off (root mean square), and 0.19 eV too low on average. The difference between two contacts on one crystal was 0.22 eV off, which is worse than the 0.17 eV of predicting none, though the difference between two semiconductors under one metal did beat that. These compounds, the ordered alloys and interface energies are unchecked. So these values are this method's, and aren't known to be a real contact's.", "properties": {}}, "notes": ["every interface is clean and at 0 K; the search lets the outer 3 to 4 Å of each crystal mix, which for a reactive metal can take up most or all of the contact, as that may be only 11 Å thick", "the search is short and can miss the lowest arrangement, and the barriers have no image lowering or band bending", "the k-mesh is shifted to leave out the zone's centre, so states at a band's very edge aren't sampled; a negative barrier means that the Fermi level lies in the band, and its size is rough", "VASP supplied the band edges' small steps from the k-mesh to the true extrema, and the spin–orbit shift", "the two mixed elements' chemical potentials differ as the energies of formation of InP and AlP do, or as nearly as the contact allows", "InAlP₂ is an ordered crystal, which stands for the alloy with equal parts"], "caution": "Some of these results are doubtful; see the notes after them.", "electron_barrier_eV": 0.77, "hole_barrier_eV": 1.46, "hse06_band_gap_eV": 2.23, "interface_energy_J_per_m2": -0.48, "interface_energy_with_no_reservoir_J_per_m2": -0.22, "values_are": "means over the cells", "cells_without_a_result": 0, "barrier_standard_error_eV": 0.17, "barrier_standard_error_is": "from the difference between a cell's two interfaces", "chemical_potentials_against_the_elements_eV": {"In": -0.36, "Al": -1.1, "P": -0.36, "Zr": 0.0, "Cr": 0.0}, "cells": [{"contact_face": "(110)", "contact_strains_percent": [-1.9, -2.2], "area_angstrom2": 68.5, "formula": "Al18Cr43In18P42Zr26", "electron_barrier_eV": 0.77, "hole_barrier_eV": 1.46, "interface_energy_J_per_m2": -0.48, "rough_electron_barriers_at_the_semiconductors_upper_and_lower_faces_from_the_field_in_its_middle_eV": [0.94, 0.6], "k_mesh": [4, 4, 1], "largest_force_eV_per_angstrom": 0.105, "relaxation_settled": true, "thickest_mixed_layer_angstrom": 2.3, "contact_atoms": 69, "contact_atoms_over_3.6_angstrom_from_the_semiconductors": 42, "structure_from_the_learned_potential": {"lattice_angstrom": [[4.012, 5.692, 0.0], [-8.024, 5.692, 0.0], [-3.141, 2.974, 40.67]], "species": ["Zr", "Cr", "Cr", "Cr", "Zr", "Cr", "Zr", "Zr", "Cr", "Cr", "Cr", "Cr", "P", "Zr", "Zr", "Zr", "Zr", "Cr", "Cr", "Cr", "P", "P", "P", "Al", "P", "P", "Al", "Al", "In", "In", "In", "P", "P", "P", "Al", "P", "Al", "P", "Al", "P", "In", "In", "In", "P", "P", "P", "Al", "P", "Al", "P", "Al", "P", "In", "In", "In", "P", "P", "P", "Al", "P", "Al", "P", "Al", "P", "In", "In", "In", "P", "P", "P", "Al", "P", "Al", "P", "Al", "P", "P", "P", "P", "In", "In", "In", "Al", "Al", "Al", "P", "P", "P", "P", "In", "P", "Zr", "In", "Zr", "P", "In", "P", "P", "P", "Zr", "Cr", "Zr", "Cr", "Cr", "Zr", "Zr", "Cr", "Cr", "Cr", "Cr", "Cr", "Zr", "Zr", "Cr", "Cr", "Zr", "Zr", "Cr", "Cr", "Cr", "Cr", "Cr", "Cr", "Zr", "Zr", "Zr", "Zr", "Cr", "Cr", "Cr", "Cr", "Cr", "Cr", "Cr", "Cr", "Zr", "Zr", "Zr", "Zr", "Cr", "Cr", "Cr", "Cr", "Cr", "Cr", "Cr", "Cr"], "cartesian_positions_angstrom": [[-2.235, 9.874, -14.985], [-1.724, 4.186, -14.943], [-3.748, 5.63, -14.934], [-5.741, 7.041, -14.936], [2.803, 4.189, -14.958], [0.306, 2.741, -14.922], [-1.223, 7.043, -14.904], [1.792, 7.041, -14.9], [0.286, 4.88, -13.8], [-3.73, 3.515, -13.744], [-3.701, 7.709, -13.66], [0.218, 0.649, -13.638], [-3.715, 9.865, -12.648], [-5.422, 5.553, -12.403], [-2.186, 5.644, -12.346], [-1.28, 2.727, -12.322], [-6.026, 8.514, -12.317], [-1.827, 8.428, -12.305], [2.407, 5.617, -12.31], [0.336, 7.055, -12.192], [0.313, 4.668, -11.565], [-3.797, 3.698, -11.474], [1.946, 6.987, -10.219], [-4.055, 11.25, -10.245], [-2.074, 7.225, -10.161], [-6.03, 6.881, -10.131], [-3.94, 5.683, -9.846], [-0.131, 5.94, -9.647], [-1.963, 2.799, -8.075], [-5.974, 8.482, -8.086], [-2.049, 8.597, -7.992], [-4.051, 10.125, -8.104], [-3.972, 4.337, -7.94], [0.028, 4.348, -7.942], [-4.012, 5.692, -6.018], [-2.006, 6.986, -6.018], [-8.024, 5.692, -6.018], [-6.018, 6.986, -6.018], [0.0, 5.692, -6.018], [2.006, 6.986, -6.018], [-2.006, 8.538, -4.012], [2.006, 2.846, -4.012], [-2.006, 2.846, -4.012], [-4.012, 4.398, -4.012], [-4.012, 10.09, -4.012], [0.0, 4.398, -4.012], [-4.012, 5.692, -2.006], [-2.006, 6.986, -2.006], [-8.024, 5.692, -2.006], [-6.018, 6.986, -2.006], [0.0, 5.692, -2.006], [2.006, 6.986, -2.006], [-2.006, 8.538, 0.0], [2.006, 2.846, 0.0], [-2.006, 2.846, 0.0], [-4.012, 4.398, 0.0], [-4.012, 10.09, 0.0], [0.0, 4.398, 0.0], [-4.012, 5.692, 2.006], [-2.006, 6.986, 2.006], [-8.024, 5.692, 2.006], [-6.018, 6.986, 2.006], [0.0, 5.692, 2.006], [2.006, 6.986, 2.006], [-2.006, 8.538, 4.012], [2.006, 2.846, 4.012], [-2.006, 2.846, 4.012], [-4.012, 4.398, 4.012], [-4.012, 10.09, 4.012], [0.0, 4.398, 4.012], [-4.012, 5.692, 6.018], [-2.006, 6.986, 6.018], [-8.024, 5.692, 6.018], [-6.018, 6.986, 6.018], [0.0, 5.692, 6.018], [2.006, 6.986, 6.018], [0.032, 4.348, 7.921], [-4.052, 4.376, 8.003], [-4.019, 10.066, 8.03], [-2.013, 2.897, 7.98], [-2.039, 8.485, 8.081], [-6.001, 8.478, 8.115], [0.038, 5.703, 9.827], [-4.041, 11.401, 9.993], [-4.105, 5.544, 10.07], [2.002, 7.117, 10.034], [-6.025, 6.975, 10.199], [-2.069, 6.9, 10.184], [0.12, 4.331, 11.702], [-1.34, 9.35, 11.77], [-4.07, 10.131, 12.026], [1.942, 6.025, 12.309], [-5.919, 8.268, 12.471], [-1.679, 5.941, 12.648], [-4.141, 5.67, 13.366], [-2.732, 3.3, 13.694], [-2.676, 7.915, 14.396], [1.098, 5.073, 14.592], [-7.025, 6.403, 14.565], [-4.417, 9.904, 14.878], [-4.874, 7.191, 15.148], [-5.368, 4.39, 15.291], [-2.808, 5.713, 15.353], [1.157, 2.872, 15.404], [-0.372, 7.116, 15.444], [-1.313, 1.451, 15.492], [-0.899, 4.316, 15.507], [-2.865, 3.611, 16.643], [-2.842, 7.904, 16.703], [1.215, 5.058, 16.852], [-6.882, 6.405, 16.833], [-5.319, 8.599, 17.855], [-4.352, 5.754, 17.9], [-2.837, 9.984, 17.921], [-0.827, 8.606, 17.941], [-0.342, 2.892, 18.011], [-1.358, 5.744, 17.996], [3.156, 5.724, 17.996], [1.136, 7.207, 18.01], [-2.861, 3.619, 19.272], [-6.848, 6.459, 19.269], [1.158, 5.012, 19.323], [-2.858, 7.885, 19.25], [-4.353, 9.993, 20.538], [-0.357, 7.17, 20.559], [-1.342, 1.482, 20.57], [-5.348, 4.338, 20.537], [-0.866, 4.321, 20.57], [-4.844, 7.17, 20.532], [-2.866, 5.754, 20.548], [1.18, 2.888, 20.557], [-2.851, 7.887, 21.853], [1.158, 5.023, 21.838], [-2.86, 3.616, 21.856], [-6.86, 6.457, 21.839], [-0.353, 2.89, 23.134], [-4.368, 5.738, 23.14], [-1.342, 5.753, 23.137], [-5.347, 8.599, 23.14], [-0.845, 8.601, 23.146], [3.164, 5.734, 23.14], [-2.851, 10.022, 23.145], [1.156, 7.166, 23.138], [-6.871, 6.451, 24.424], [-2.862, 3.629, 24.424], [-2.843, 7.887, 24.417], [1.16, 5.014, 24.41]]}, "structure_relaxed_in_r2scan": {"lattice_angstrom": [[4.012, 5.692, 0.0], [-8.024, 5.692, 0.0], [-2.993, 2.979, 40.607]], "species": ["Zr", "Cr", "Cr", "Cr", "Zr", "Cr", "Zr", "Zr", "Cr", "Cr", "Cr", "Cr", "P", "Zr", "Zr", "Zr", "Zr", "Cr", "Cr", "Cr", "P", "P", "P", "Al", "P", "P", "Al", "Al", "In", "In", "In", "P", "P", "P", "Al", "P", "Al", "P", "Al", "P", "In", "In", "In", "P", "P", "P", "Al", "P", "Al", "P", "Al", "P", "In", "In", "In", "P", "P", "P", "Al", "P", "Al", "P", "Al", "P", "In", "In", "In", "P", "P", "P", "Al", "P", "Al", "P", "Al", "P", "P", "P", "P", "In", "In", "In", "Al", "Al", "Al", "P", "P", "P", "P", "In", "P", "Zr", "In", "Zr", "P", "In", "P", "P", "P", "Zr", "Cr", "Zr", "Cr", "Cr", "Zr", "Zr", "Cr", "Cr", "Cr", "Cr", "Cr", "Zr", "Zr", "Cr", "Cr", "Zr", "Zr", "Cr", "Cr", "Cr", "Cr", "Cr", "Cr", "Zr", "Zr", "Zr", "Zr", "Cr", "Cr", "Cr", "Cr", "Cr", "Cr", "Cr", "Cr", "Zr", "Zr", "Zr", "Zr", "Cr", "Cr", "Cr", "Cr", "Cr", "Cr", "Cr", "Cr"], "cartesian_positions_angstrom": [[-2.333, 9.891, -14.955], [-1.827, 4.183, -14.923], [-3.844, 5.656, -14.92], [-5.845, 7.044, -14.919], [2.702, 4.191, -14.919], [0.208, 2.726, -14.884], [-1.316, 7.055, -14.903], [1.694, 7.025, -14.855], [0.168, 4.885, -13.822], [-3.84, 3.506, -13.754], [-3.827, 7.685, -13.658], [0.129, 0.678, -13.581], [-3.803, 9.827, -12.589], [-5.476, 5.578, -12.382], [-2.284, 5.642, -12.383], [-1.421, 2.717, -12.285], [-6.168, 8.455, -12.3], [-1.806, 8.474, -12.393], [2.34, 5.605, -12.29], [0.137, 7.052, -11.952], [0.214, 4.632, -11.581], [-3.825, 3.718, -11.46], [1.962, 6.955, -10.148], [-4.035, 11.272, -10.298], [-1.944, 7.21, -10.208], [-6.008, 6.88, -10.083], [-3.889, 5.711, -9.892], [-0.07, 5.863, -9.624], [-1.968, 2.8, -8.071], [-5.936, 8.493, -8.071], [-2.022, 8.589, -8.031], [-4.018, 10.132, -8.114], [-3.956, 4.366, -7.961], [0.034, 4.318, -7.905], [-4.012, 5.692, -6.018], [-2.006, 6.986, -6.018], [-8.024, 5.692, -6.018], [-6.018, 6.986, -6.018], [0.0, 5.692, -6.018], [2.006, 6.986, -6.018], [-2.006, 8.538, -4.012], [2.006, 2.846, -4.012], [-2.006, 2.846, -4.012], [-4.012, 4.398, -4.012], [-4.012, 10.09, -4.012], [0.0, 4.398, -4.012], [-4.012, 5.692, -2.006], [-2.006, 6.986, -2.006], [-8.024, 5.692, -2.006], [-6.018, 6.986, -2.006], [0.0, 5.692, -2.006], [2.006, 6.986, -2.006], [-2.006, 8.538, 0.0], [2.006, 2.846, 0.0], [-2.006, 2.846, 0.0], [-4.012, 4.398, 0.0], [-4.012, 10.09, 0.0], [0.0, 4.398, 0.0], [-4.012, 5.692, 2.006], [-2.006, 6.986, 2.006], [-8.024, 5.692, 2.006], [-6.018, 6.986, 2.006], [0.0, 5.692, 2.006], [2.006, 6.986, 2.006], [-2.006, 8.538, 4.012], [2.006, 2.846, 4.012], [-2.006, 2.846, 4.012], [-4.012, 4.398, 4.012], [-4.012, 10.09, 4.012], [0.0, 4.398, 4.012], [-4.012, 5.692, 6.018], [-2.006, 6.986, 6.018], [-8.024, 5.692, 6.018], [-6.018, 6.986, 6.018], [0.0, 5.692, 6.018], [2.006, 6.986, 6.018], [0.005, 4.341, 7.918], [-4.086, 4.378, 8.0], [-4.047, 10.081, 8.026], [-2.051, 2.892, 7.995], [-2.07, 8.49, 8.084], [-6.016, 8.476, 8.119], [-0.038, 5.669, 9.84], [-4.1, 11.41, 10.0], [-4.176, 5.525, 10.105], [1.933, 7.117, 10.055], [-6.083, 6.98, 10.192], [-2.12, 6.896, 10.153], [-0.027, 4.296, 11.718], [-1.368, 9.308, 11.849], [-4.149, 10.137, 12.009], [1.814, 5.961, 12.296], [-5.931, 8.251, 12.473], [-1.759, 6.05, 12.625], [-4.186, 5.68, 13.341], [-2.632, 3.276, 13.62], [-2.584, 7.99, 14.374], [1.13, 5.042, 14.596], [-6.968, 6.38, 14.605], [-4.39, 9.917, 14.836], [-4.809, 7.234, 15.136], [-5.302, 4.41, 15.31], [-2.741, 5.743, 15.294], [1.219, 2.863, 15.422], [-0.305, 7.131, 15.424], [-1.253, 1.448, 15.505], [-0.912, 4.338, 15.524], [-2.793, 3.583, 16.649], [-2.784, 7.919, 16.707], [1.254, 5.077, 16.854], [-6.851, 6.374, 16.871], [-5.275, 8.601, 17.84], [-4.286, 5.761, 17.901], [-2.778, 9.979, 17.935], [-0.757, 8.605, 17.933], [-0.275, 2.896, 18.006], [-1.3, 5.745, 17.982], [3.199, 5.725, 18.011], [1.194, 7.202, 17.998], [-2.808, 3.62, 19.281], [-6.785, 6.464, 19.262], [1.218, 5.029, 19.313], [-2.8, 7.88, 19.23], [-4.296, 10.0, 20.522], [-0.301, 7.173, 20.55], [-1.287, 1.485, 20.563], [-5.3, 4.33, 20.528], [-0.799, 4.327, 20.552], [-4.796, 7.171, 20.526], [-2.805, 5.762, 20.537], [1.23, 2.887, 20.543], [-2.801, 7.889, 21.826], [1.216, 5.032, 21.826], [-2.809, 3.62, 21.832], [-6.804, 6.454, 21.833], [-0.299, 2.905, 23.109], [-4.309, 5.743, 23.121], [-1.293, 5.753, 23.118], [-5.304, 8.595, 23.11], [-0.797, 8.597, 23.124], [3.22, 5.748, 23.115], [-2.8, 10.023, 23.105], [1.206, 7.175, 23.112], [-6.822, 6.454, 24.403], [-2.815, 3.628, 24.385], [-2.785, 7.898, 24.383], [1.223, 5.042, 24.364]]}}], "notes_on_the_results": {"notes": ["in cell 1 the two interfaces together are rich in the semiconductor's anions, as the search could choose among a face's endings and add atoms; a real contact with fewer to draw on could have another barrier", "in its cell the two crystals have mixed, so the interface isn't abrupt: the barrier there is that of the mixed layer found, and not of the contact's own crystal and face, and the interface energy includes the heat of that reaction, as far as this thin cell and short search let it go", "the search could add or remove atoms at the chemical potentials given, as if from a reservoir, and the interface energy includes what that gained; had the two crystals been their only source, with pure elements left over or the alloy's proportions shifted, the same cells would give −0.22 J/m², or less if those elements reacted in turn"]}, "run_times": ["structure search with the learned potential PET-MAD (147 atoms): 971 s on 16 vCPUs (AMD EPYC).", "r²SCAN relaxation in our DFT code (147 atoms): 278 s on 16 vCPUs (AMD EPYC).", "r²SCAN single point in our DFT code (147 atoms): 1,078 s on 16 vCPUs (AMD EPYC)."]}